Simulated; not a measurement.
{"formula": "TiFeP", "space_group": "Pnma", "property": "surface energy and work function", "of": {"face": "(1 0 0)", "terminations": ["Fe, with P at 0.64 Å beneath it as cut", "Ti, with Ti at 0.42 Å beneath it as cut"]}, "method": {"name": "r²SCAN on a slab", "program": "dft", "known_error": "In our r²SCAN tests on four faces of Fe and Ni, work functions were 0.25 to 1.0 eV too low, and Fe's mean surface energy matched measurement; other magnets' are untested."}, "notes": ["The slab was started in the crystal's magnetic order, and no other was tried at the face.", "The surface stress is rough: in our test on one face of a metal, it went from 0.8 to 1.9 N/m with the mesh and the thickness.", "The moments are sizes, for each element's outermost atoms, however deep those lie. Each is within a sphere whose radius is about 0.4 of its atom's shortest bond, so a change in that bond at the face changes the value by that alone.", "The cut breaks 24.3 Ti–Fe (2.76 to 2.96 Å), 20.3 Ti–P (2.50 to 2.57 Å), 8.1 Fe–Fe (2.55 Å), 8.1 Fe–P (2.35 Å) and 8.1 Ti–Ti (3.27 Å) bonds per nm², for the two new faces together.", "The slab's two sides differ, so its energy and stress are their means, and any pair of numbers is in the order of the terminations.", "The slab is bare and stoichiometric. A learned potential (PET-OMat) chose its cut and starting positions, from which r²SCAN relaxed it, with its middle held. A reconstruction may have been missed, and no other thickness was tried.", "The remaining notes are on the crystal's structure and ground state.", "r²SCAN puts the magnetic metals Cr, Fe and Co too low in energy beside many of their compounds, so one that has been made can seem unstable, most of all where that element is among its competing phases.", "r²SCAN can give a metal moments that are too large, or that the real one lacks, and can choose the wrong order."], "structure": {"cell": {"a": 6.115, "b": 3.433, "c": 7.19}, "sites": [["Ti", "4c", 0.0344, 0.25, 0.1691], ["Fe", "4c", 0.1356, 0.25, 0.5634], ["P", "4c", 0.2604, 0.25, 0.8688]], "relaxed_in": "r²SCAN", "starting_structure": "a calculated one from the Materials Project", "slab": {"atoms": 24, "thickness_A": 12.2, "surface_cell": {"a": 3.43, "b": 7.19, "gamma": 90.0}}}, "values": {"mean_surface_energy_J_per_m2": 2.49, "work_function_eV": [4.12, 3.71], "mean_tensile_surface_stress_averaged_over_directions_N_per_m": 1.2, "outer_atoms_move_out_from_slab_middle_A": [{"Fe": -0.17}, {"Ti": -0.13}], "moment_within_spheres_of_topmost_atoms_μB": [{"Fe": 2.64}, {"Fe": 2.12}], "their_moment_within_spheres_in_the_crystal_μB": [{"Fe": 2.05}, {"Fe": 2.05}]}, "ground_state": {"method": "r²SCAN", "program": "dft", "energy_above_hull_meV_per_atom": 16, "magnetic_order": "antiferromagnetic"}, "notes_on_the_results": {"notes": ["Another cut of this face gives 2.49 J/m², as the mean of its two sides.", "The remaining notes are on the crystal's structure and ground state.", "The crystal lies 16 meV per atom above another structure of this formula, one from the Materials Project in space group P-62m."]}, "run_times": {"this_property": ["The learned potential PET-OMat, first guess at the structure, which DFT may not use (12 atoms): 7 s on 4 vCPUs (AMD EPYC).", "The learned potential PET-OMat, screening and relaxations of candidate slabs, 3 runs (at most 96 atoms): from 46 s (1 face) to 3.7 min (13 faces) on 16 vCPUs (AMD EPYC), summing to 5.3 min.", "r²SCAN relaxation in a fixed cell, 5 runs (spin-polarised, cell with vacuum): from 60 s (24 atoms, 66 k-points, 6 steps) to 5.2 min (48 atoms, 33 k-points, 6 steps) on 16 vCPUs (AMD EPYC), summing to 15 min.", "r²SCAN single point, 9 runs (spin-polarised): from 39 s (12 atoms, 1,440 k-points) to 6.8 min (48 atoms, 64 k-points, cell with vacuum) on 16 vCPUs (AMD EPYC), summing to 21 min.", "Together these used 11 vCPU-hours.", "These runs were for 5 cuts of its faces together."]}}